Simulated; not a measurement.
{"formula": "In4Se3", "space_group": "Pnnm", "property": "point defect", "of": {"defect": "S on Se's site", "site": ["Se", "4g", 0.3484, 0.0957, 0]}, "method": {"name": "HSE06 supercell at one k-point, with the atoms held where r²SCAN+rVV10 left them after a search in PBEsol, and corrected for its size", "program": "VASP 6.6.1, with our DFT code for the band gap and the permittivities, and pydefect 0.10.1 for the correction", "known_error": "This sort of defect wasn't checked systematically, but donors' levels deeper than 0.1 eV were 0.3 eV from measured ones on average, and anion vacancies' 0.5 eV."}, "notes": ["VASP then ran HSE06 on one of the defect's structures and on the perfect cell, with the atoms held. Those are the states that were stable in r²SCAN or might become so, and the hybrid hasn't tested any other charge. The valence-band top is the perfect cell's highest level, moved by r²SCAN's step from its k-point to the true top, and the gap of 0.6 eV is HSE06's by our DFT code.", "An electron that might trap itself beside it wasn't sought. Only the nearest neighbours are listed, so longer bonds may be left out."], "caution": "Some of these results are doubtful; see the notes after them.", "values": {"host_band_gap_eV": 0.6, "stable_charges": [0], "transition_levels": []}, "structure": {"cell": {"a": 12.369, "b": 15.302, "c": 4.099}, "sites": [["In", "4g", 0.0251, 0.1865, 0], ["In", "4g", 0.1048, 0.4253, 0], ["In", "4g", 0.1434, 0.0327, 0], ["In", "4g", 0.1607, 0.7099, 0], ["Se", "4g", 0.3432, 0.4241, 0], ["Se", "4g", 0.3484, 0.0957, 0], ["Se", "4g", 0.3609, 0.7704, 0]], "relaxed_in": "r²SCAN+rVV10", "starting_structure": "a calculated one from the Materials Project"}, "ground_state": {"method": "r²SCAN+rVV10", "program": "our DFT code", "energy_above_hull_meV_per_atom": 9, "magnetic_order": "none"}, "notes_on_the_results": {"notes": ["Charges from +2 to −2 were calculated, in a supercell of 84 atoms whose images lie 12.3 Å apart. There, at one mean-value k-point, away from Γ, VASP relaxed 17 defect structures with PBEsol, and then, with r²SCAN+rVV10, the best at each charge that the defect held. A relaxation stops, often at its first step in the second functional, once it is predicted to gain under 4 meV more in the first or 8 meV in the second, and that gain is counted. One that runs out of steps may have up to 50 meV left. The size correction (after Kumagai and Oba) uses a static permittivity of 22 to 31 by axis, from our DFT code's perturbation theory with r²SCAN. That functional gives this crystal a direct gap of only 0.44 eV, so the permittivity is a rough one, from a coarse k-mesh that avoids the points of high symmetry. Of three sites it is on the one that is lowest at a charge of 0, by 0.01 and 0.02 eV in PBEsol. Its other charges were started only there, and on another site its levels may differ.", "The defect is neutral at every Fermi level, with no level found in the gap. No positive state was found to be stable in the gap. No negative state was found to be stable in the gap.", "Counting from the valence-band top, the study from r²SCAN+rVV10's energies, in the same gap, has no level in the gap.", "At a charge of 0, it has 3 In at 2.60 Å, where Se had 3 In at 2.70 Å.", "The remaining notes are on the crystal's structure and ground state.", "In r²SCAN+rVV10, a gap as narrow as this crystal's is often half the real one, or less."]}, "run_times": {"this_property": ["Our DFT code, r²SCAN single point (28 atoms, 12 k-points): 23 s on 4 vCPUs (AMD EPYC).", "Our DFT code, r²SCAN single point (28 atoms, 60 k-points): 19 s on 16 vCPUs (AMD EPYC).", "Our DFT code, r²SCAN single point with band energies, 4 runs (28 atoms, 32 k-points): from 16 s (bands at 7 k-points) to 42 s (bands at 70 k-points) on 16 vCPUs (AMD EPYC), summing to 95 s.", "Our DFT code, r²SCAN single point with band energies (28 atoms, 24 k-points, bands at 4 k-points): 49 s on 4 vCPUs (Intel Xeon Platinum 8488C).", "Our DFT code, HSE06 single point with band energies (28 atoms, 12 k-points, bands at 3 k-points): 3.5 min on 32 vCPUs (Intel Xeon).", "Our DFT code, r²SCAN DFPT permittivity and Born charges with their ground state (28 atoms, 12 k-points): 12 min on 16 vCPUs (AMD EPYC).", "Our DFT code, r²SCAN DFPT Γ-point phonons with their ground state (28 atoms, 12 k-points): 4.1 min on one H100 GPU.", "pydefect, finite-size charge corrections, 12 runs: 2 to 3 s each on 4 vCPUs (AMD EPYC), summing to 27 s.", "Its runs, timed or not, include those on the perfect crystal, and the semilocal search for the defect's structures."]}}